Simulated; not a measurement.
{"formula": "NaLiLa2Ti4O12", "space_group": "P1", "property": "Bader charges", "method": {"name": "r²SCAN, with Bader's analysis of the density", "program": "our DFT code", "known_error": "In our tests on over 100 crystals, our DFT code's and VASP's mean charges of an element differed by 0.01 e in the median, and by about 0.3 e at most, in perchlorates, where our DFT code's match a calculation with all the electrons."}, "notes": ["A Bader charge is not an oxidation state: in a salt it's usually smaller, and in an alloy it also counts how the atoms share the space.", "Our own script averages the atoms' charges, and gives any maximum of the density on a bond between two like atoms of a non-metal or metalloid to those atoms.", "The remaining notes are on the crystal's structure and ground state.", "The gap in r²SCAN is typically 20 to 30% too narrow, by our tests."], "caution": "The crystal's structure or ground state is in some doubt; see the notes after the results.", "structure": {"cell": {"a": 5.407, "b": 5.407, "c": 7.918, "alpha": 89.48, "beta": 89.55, "gamma": 89.34}, "sites": [["Na", "1a", 0.003, -0.0038, 0.0017], ["Li", "1a", 0.0602, 0.0585, 0.5611], ["La", "1a", 0.5048, 0.4958, 0.9836], ["La", "1a", 0.525, 0.5155, 0.4784], ["Ti", "1a", 0.0125, 0.5193, 0.7358], ["Ti", "1a", 0.0154, 0.4965, 0.2398], ["Ti", "1a", 0.505, 0.0065, 0.2397], ["Ti", "1a", 0.5221, 0.0063, 0.7367], ["O", "1a", 0.0478, 0.441, 0.4681], ["O", "1a", 0.2398, 0.2277, 0.7563], ["O", "1a", 0.2462, 0.236, 0.1706], ["O", "1a", 0.2871, 0.7165, 0.2179], ["O", "1a", 0.3167, 0.7111, 0.72], ["O", "1a", 0.4517, 0.0372, 0.4681], ["O", "1a", 0.5605, 0.9662, 0.9641], ["O", "1a", 0.7244, 0.3042, 0.7196], ["O", "1a", 0.7274, 0.2762, 0.2174], ["O", "1a", 0.7644, 0.7537, 0.2567], ["O", "1a", 0.8064, 0.795, 0.666], ["O", "1a", 0.9771, 0.5516, 0.9639]], "relaxed_in": "r²SCAN", "starting_structure": "a calculated one from the Alexandria database"}, "values": {"mean_charges_e": {"Na": 0.89, "Li": 0.92, "La": 2.16, "Ti": 2.32, "O": -1.29}, "mean_basin_volumes_Å3": {"Na": 8.3, "Li": 3.7, "La": 16.9, "Ti": 6.8, "O": 13.2}}, "ground_state": {"method": "r²SCAN", "program": "our DFT code", "energy_above_hull_meV_per_atom": 31, "magnetic_order": "none"}, "notes_on_the_results": {"notes": ["The remaining notes are on the crystal's structure and ground state.", "The crystal's structure is within 0.1 Å of space group Cm.", "Learned potentials relaxed some other structures of this formula and put them higher, and DFT didn't calculate them, so one may still be lower."]}, "run_times": {"this_property": ["Our DFT code, r²SCAN single point with Bader charges (20 atoms, 192 k-points): 36 s on 16 vCPUs (Intel Xeon)."]}}